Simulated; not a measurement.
{"formula": "RuHBrCl6", "space_group": "C2", "property": "magnetic ground state among collinear orders", "method": {"name": "r²SCAN+rVV10", "program": "dft", "known_error": "On insulators without a U in our tests, it told rightly whether a magnet has a net moment or is an antiferromagnet in 124 of 135, missed measured ordered moments by 0.4 μB on average, and gave an order to 9 of 22 that really have none. Its competing phases and elements may have used any of our builds. Put on one zero, their energies agreed within 0.13 meV per atom in nine of ten, but about one magnetic run in fifty ended in another state."}, "notes": ["The moments are spins alone, and a site's is that within a sphere whose radius is about 0.4 of its atom's shortest bond. That holds only a third to three quarters of a 4d or 5d ion's spin.", "A label such as Cl1 counts that element's sites, in the structure's order.", "Without a U, the gap in r²SCAN+rVV10 of a compound with moments on an open d shell can be several times too narrow."], "caution": "Some of these results are doubtful; see the notes after them.", "values": {"magnetic_order": "antiferromagnetic", "kind_of_order_is_decided_in_this_method": true, "net_moment_μB_per_formula_unit": 0.0, "site_moments_μB": {"Ru": [1.19, -1.19], "Cl1": [0.12, -0.12], "Cl2": [0.03, -0.03]}, "list_of_orders": [{"order": "the ground state's order (spins opposed in all of the Ru–Ru pairs at 6.05 Å, half at 6.08 Å and none at 7.18 Å)", "energy_meV_per_magnetic_atom": -5.1}, {"order": "spins opposed in none of the Ru–Ru pairs at 6.05 Å, all at 6.08 Å and none at 7.18 Å", "energy_meV_per_magnetic_atom": -3.3}, {"order": "spins opposed in all of the Ru–Ru pairs at 6.05 Å, half at 6.08 Å and all at 7.18 Å", "energy_meV_per_magnetic_atom": -1.5}, {"order": "parallel spins", "energy_meV_per_magnetic_atom": 0}]}, "structure": {"cell": {"a": 6.05, "b": 10.534, "c": 7.187, "beta": 91.69}, "sites": [["Ru", "2a", 0, 0, 0], ["H", "2a", 0, 0.4937, 0], ["Br", "2b", 0, 0.8404, 0.5], ["Cl", "4c", 0.1313, 0.1452, 0.8012], ["Cl", "4c", 0.1403, 0.8322, 0.8146], ["Cl", "4c", 0.16, 0.4923, 0.8322]], "relaxed_in": "r²SCAN+rVV10", "starting_structure": "a calculated one from the Alexandria database"}, "ground_state": {"method": "r²SCAN+rVV10", "program": "dft", "energy_above_hull_meV_per_atom": 43}, "notes_on_the_results": {"notes": ["By their coarse meshes of k-points, the list's energies can be several meV off.", "Spins are opposed in all of the Ru–Ru pairs at 6.05 Å and in half at 6.07 Å. The spins form alternating (110) layers, 5.2 Å apart. With its spins parallel, the net moment is 2.00 μB per formula unit, which counts the spin outside the spheres too.", "This is the lowest state found from 11 collinear starts. The list's distances and energies, per Ru, are from rougher runs with fewer k-points, on the structure relaxed from parallel spins. With the two compared states relaxed and with the full k-points, this state lies 5.8 meV per Ru below parallel spins. The list leaves out further states, from +0.9 up.", "In its magnetic order, a distortion strains the crystal by up to 0.3% and shifts atoms by up to 0.08 Å, which is averaged out in the structure that is given. Before that averaging, Ru has 6 Cl at 2.25 to 2.39 Å.", "The ground state leaves out spin–orbit coupling, which is strong on Ru, and can change or remove the moments, and with them the order and any gap."]}}